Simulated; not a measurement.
{"formula": "Ca3PN", "space_group": "Pm-3m", "property": "point defect", "of": {"defect": "P vacancy"}, "method": {"name": "r²SCAN supercell at one k-point, searched from several starting structures in PBEsol, corrected for its size, and set against HSE06's band edges", "program": "VASP 6.6.1, with our DFT code for the band edges and the permittivity, and pydefect 0.10.1 for the correction", "known_error": "Seven anion vacancies' levels were 0.6 eV from measured ones on average; formation energies were 0.5 eV off for Schottky and Frenkel pairs, nearly all in halides, and a like calculation of neutral oxygen vacancies was 0.8 eV off."}, "notes": ["Charges from +3 to +1 were calculated, in a supercell of 50 atoms whose images lie 10.5 Å apart. There, at one mean-value k-point, away from Γ, VASP relaxed six defect structures with PBEsol, and then, with r²SCAN, the best at each charge that the defect held. A relaxation stops, often at its first step in the second functional, once it is predicted to gain under 4 meV more in the first or 8 meV in the second, and that gain is counted. One that runs out of steps may have up to 50 meV left. The size correction (after Kumagai and Oba) uses a static permittivity of 42.", "The remaining notes are on the crystal's structure and ground state.", "A real form can lie above another if it is made at high pressure or temperature. DFT can also misrank two forms, as r²SCAN puts rutile above anatase, and hcp Co above bcc.", "The gap in r²SCAN is typically 20 to 30% too narrow, by our tests."], "caution": "Some of these results are doubtful; see the notes after them.", "values": {"stable_charges": null, "transition_levels": null, "formation_energy_with_fermi_level_at_valence_band_top_eV": null, "formation_energy_with_fermi_level_in_mid_gap_eV": null}, "structure": {"cell": {"a": 4.699}, "sites": [["Ca", "3c", 0, 0.5, 0.5], ["P", "1a", 0, 0, 0], ["N", "1b", 0.5, 0.5, 0.5]], "relaxed_in": "r²SCAN", "starting_structure": "a calculated one from the Materials Project"}, "ground_state": {"method": "r²SCAN", "program": "our DFT code", "energy_above_hull_meV_per_atom": 28, "magnetic_order": "none"}, "notes_on_the_results": {"notes": ["The band edges are HSE06's, by our DFT code, 1.6 eV apart. Aligned by the mean electrostatic potential, HSE06's valence-band top lies 0.36 eV below r²SCAN's, and its conduction-band bottom 0.14 eV above r²SCAN's, whose gap is 1.13 eV with the supercell's settings. Unless it is said below, a deep level stays put while those edges move, so its depth changes by that edge's shift.", "The defect's levels aren't settled, since the perfect crystal itself gains by the distortion that the defect sets off.", "What follows is what came out all the same, and none of it is settled. Started from the distortion around one of the defect's states, the perfect supercell falls by 0.31 eV in PBEsol, and each state's energy may hold a gain of that kind. As the Fermi level rises through the gap, the defect's charge goes from +2 to +1, then 0. (+2/+1) lies 0.59 eV above the valence-band top and 1.04 eV below the conduction-band bottom. (+1/0) is shallow: no deeper state of its electron was found, and a hydrogen-like model with a calculated band mass of 0.43 free-electron masses binds it by under 0.01 eV.", "At a charge of +2, with one unpaired electron, its 12 nearest Ca (at first 3.32 Å away) move by up to 0.4 Å outwards. At a charge of +1, its 12 nearest Ca (at first 3.32 Å away) move by up to 0.4 Å outwards and 0.2 Å inwards.", "At a charge of +3 it can rearrange, but the best such structure that was found misses being stable by 0.07 eV where it comes nearest: its 12 nearest Ca (at first 3.32 Å away) move about 0.2 Å outwards.", "Formation energy, not settled: 0.01 eV with the Fermi level in mid-gap (−1.39 eV at the valence-band top and 0.82 eV at the conduction-band bottom), under the conditions of growth that favour the defect most, with a chemical potential, counted from the element at 0 K, of −3.41 eV for P, in equilibrium with elemental Ca and solid Ca₂N from the Materials Project. Under the conditions that favour it least, it costs 1.44 eV more. Where the energy is below zero, the defect would form until it had moved the Fermi level.", "At a charge of +2 the defect can capture an electron from the conduction-band bottom, which frees 1.04 eV. Its luminescence isn't settled, since its levels aren't, so these numbers are only for information. The atoms then move, by 2.2 amu^½ Å in mass-weighted distance, and give 0.45 eV to phonons, so the emission peaks at 0.59 eV. Of that relaxation, 0.25 eV is the correction for the cell's size, mostly for the ions' polarisation beyond it. The motion and its forces are only those within the cell. By the forces that set off that motion, the phonons' mean energy is 37 meV, and so the Huang–Rhys factor is 12. That makes the band 0.31 eV wide at half its height in the cold, and 0.39 eV at 300 K. The two states' parabolas cross 0.19 eV up, which is the classical barrier to capture without light. Any error in HSE06's gap passes into these energies.", "At a charge of +2 at least one starting structure didn't settle, or rearranged the whole cell, and is left out. No run was made at a charge of 0, so a deeper state there isn't ruled out. No run was made at a negative charge, since the search stops where PBEsol shows no level of the defect's own for more electrons, so such a state isn't ruled out. No search was made for a distortion that traps its electron on the host's atoms, and one so light is taken to stay free.", "The remaining notes are on the crystal's structure and ground state.", "The crystal lies 28 meV per atom above another structure of this formula, one built by analogy with a form of Ca₃AsN, in space group Pnma."]}, "run_times": {"this_property": ["Our DFT code, r²SCAN single point, 2 runs (5 atoms): 3 s (5×5×5 k-mesh) and 6 s (500 k-points) on 4 vCPUs.", "Our DFT code, HSE06 single point (5 atoms, 128 k-points): 9 s on 16 vCPUs (AMD EPYC).", "Our DFT code, r²SCAN single point with band energies (5 atoms, 256 k-points, bands at 4 k-points): 6 s on 4 vCPUs (AMD EPYC).", "Our DFT code, r²SCAN DFPT Γ-point phonons, permittivity and Born charges with their ground state (5 atoms, 256 k-points, further k-points of its own for the field's response): 25 s on 4 vCPUs (Intel Xeon).", "pydefect, finite-size charge corrections, 11 runs: 2 to 3 s each on 4 vCPUs (AMD EPYC), summing to 27 s.", "Its runs, timed or not, include those on the perfect crystal, and any on an element, but not those behind its hull of competing phases."]}}